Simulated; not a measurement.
{"formula": "Ti3O3N2", "space_group": "Cmcm", "property": "point defect", "of": {"defect": "interstitial N"}, "method": {"name": "r²SCAN supercell at one k-point, searched from several starting structures in PBEsol, relaxed in VASP, given its energies by single points in our DFT code, corrected for its size, and set against HSE06's band edges", "program": "VASP 6.6.1 for the supercells' structures, with our DFT code for their energies, our DFT code for the band edges and the permittivity, and pydefect 0.10.1 for the correction", "known_error": "This sort of defect wasn't checked systematically, but donors' levels deeper than 0.1 eV were 0.4 eV from measured ones on average, and anion vacancies' 0.6 eV; formation energies were 0.5 eV off for Schottky and Frenkel pairs, nearly all in halides, and a like calculation of neutral oxygen vacancies was 0.8 eV off. All those tests but the oxygen vacancies' had VASP's energies for the supercells, and not our DFT code's. The cells weren't relaxed again in our DFT code, which would usually change the energies only slightly. A capture's relaxation and emission peak are more sensitive to that."}, "notes": ["Charges from +3 to −3 were calculated, in a supercell of 80 atoms whose images lie 9.7 Å apart. There, at one mean-value k-point, away from Γ, VASP relaxed 32 defect structures with PBEsol, and then, with r²SCAN, the best at each charge that the defect held. A relaxation stops, often at its first step in the second functional, once it is predicted to gain under 4 meV more in the first or 8 meV in the second, and that gain is counted. One that runs out of steps may have up to 50 meV left. The size correction (after Kumagai and Oba) uses a static permittivity of 22 to 58 by axis.", "Each charge's spin was chosen in PBEsol, at a k-point that splits degenerate levels, so a higher one may be the true one. Only its likeliest places were calculated, so a lower one may have been missed. Only the nearest neighbours are listed, so longer bonds may be left out. In such a compound of Ti, HSE06's gap may be too wide as well as too narrow, and the levels' depths err with it. The edges' error also passes into the formation energies of charged states, and of those with a shallow or localised carrier.", "The remaining notes are on the crystal's structure and ground state.", "The gap in r²SCAN is typically 20 to 30% too narrow, by our tests."], "caution": "Some of these results are doubtful; see the notes after them.", "structure": {"cell": {"a": 3.814, "b": 9.749, "c": 9.833}, "sites": [["Ti", "4c", 0, 0.1992, 0.25], ["Ti", "8f", 0, 0.1433, 0.5528], ["O", "4c", 0, 0.7511, 0.25], ["O", "8f", 0, 0.0449, 0.118], ["N", "8f", 0, 0.3071, 0.0772]], "relaxed_in": "r²SCAN", "starting_structure": "a calculated one from the Materials Project"}, "values": {"host_band_gap_eV": 2.73, "stable_charges": [3, -1], "further_charges_may_be_stable": true, "transition_levels": [{"charges": "+3/-1", "above_valence_band_eV": 1.56, "below_conduction_band_eV": 1.17}], "formation_energy_with_fermi_level_at_valence_band_top_eV": {"+3": -1.98, "+2": -0.26, "+1": 1.38, "0": 2.8, "-1": 4.26}, "formation_energy_with_fermi_level_in_mid_gap_eV": 2.12, "growth_for_these_energies": {"chemical_potentials_from_elements_at_0_K_eV": {"N": 0.0}, "in_equilibrium_with": ["the phases into which the crystal would decompose, in its place", "solid Ti₈N₉ from our own calculations", "solid TiO₂ from the Materials Project"]}, "capture_of_a_carrier": {"charge_before": -1, "captures": "hole", "zero_phonon_line_eV": 1.46, "relaxation_energy_eV": 0.75, "mean_phonon_energy_meV": 67, "huang_rhys_factor": 11.1, "classical_barrier_to_nonradiative_capture_eV": 0.17, "emission_peak_if_radiative_eV": 0.71, "emission_width_at_300_K_eV": 0.57}}, "ground_state": {"method": "r²SCAN", "program": "our DFT code", "energy_above_hull_meV_per_atom": 14, "magnetic_order": "none"}, "notes_on_the_results": {"notes": ["Aligned by the mean electrostatic potential, HSE06's valence-band top lies 0.39 eV below r²SCAN's, and its conduction-band bottom 0.50 eV above r²SCAN's, whose gap is 1.85 eV with the supercell's settings. Unless it is said below, a deep level stays put while those edges move, so its depth changes by that edge's shift.", "The formation energies and levels are from single points in our DFT code with r²SCAN, at the same k-point, on the structures that VASP relaxed: the perfect cell's and the defect's at charges of +3, +2, +1, 0 and −1. The elements' energies are our DFT code's too, as the chemical potentials are. The structures, the spins, the orbitals that decide which states count and the relaxation that follows a capture are VASP's. So are r²SCAN's own gap and band edges above.", "The level (+3/−1) takes more than one electron at once (negative U), and there the charge +2 lies 0.16 eV higher, +1 lies 0.24 eV higher and 0 lies 0.10 eV higher.", "At a charge of −1, it has 1 N at 1.33 Å. At a charge of +3, it has 1 N at 1.13 Å, and one N atom has moved 0.8 Å towards it.", "At a charge of +1 it or the atoms near it can rearrange, but the best such structure that was found misses being stable by 0.24 eV where it comes nearest: it has 1 N at 1.22 Å.", "By these energies the crystal can't form from N₂ and O₂ at 1000 K and 1 bar (−1.03 eV for N and −1.10 eV for O), so, of the growths that its competing phases allow, the one that needs the least of those gases is taken, whether or not it is the best. These energies put the crystal 13 meV per atom above its competing phases of other formulas, which is within the functional's error, so it is taken as level with them, which narrows the chemical potentials' range or fixes them.", "At a charge of −1 the defect can capture a hole from the valence-band top, which frees 1.46 eV. The atoms then move, by 1.4 amu^½ Å in mass-weighted distance, and give 0.75 eV to phonons, so the emission peaks at 0.71 eV. Of that relaxation, 0.19 eV is the correction for the cell's size, mostly for the ions' polarisation beyond it. The motion and its forces are only those within the cell. By the forces that set off that motion, the phonons' mean energy is 67 meV, and so the Huang–Rhys factor is 11. That makes the band 0.53 eV wide at half its height in the cold, and 0.57 eV at 300 K. The two states' parabolas cross 0.17 eV up, which is the classical barrier to capture without light. Any error in HSE06's gap passes into these energies. This capture is at the level (0/−1), 1.46 eV above the valence-band top and 1.27 eV below the conduction-band bottom. That isn't among the levels above, since the state at a charge of 0 misses being stable by 0.10 eV where it comes nearest. In that state, with one unpaired electron and 61% of the atoms' spin on one N and one Ti, it has 1 N at 1.28 Å. Stiff modes rule the phonons' mean energy, so the Huang–Rhys factor is a lower bound. In our tests in GaN, this method's emission peaks were 0.15 to 0.9 eV too low.", "The search stops at a charge of +3, though the defect has more electrons to lose. So a level may be missing, and the formation energy too high where the Fermi level is low.", "With the Fermi level less than 0.66 eV above the valence-band top its energy is below zero, so it would form until it had pushed the Fermi level back.", "Another form of this crystal is 4 meV per atom lower, so this one may be unstable to a distortion that this supercell can't hold."]}, "run_times": {"this_property": ["Our DFT code, r²SCAN single point, 7 runs: from 15 s (16 atoms, 48 k-points) to 71 s (81 atoms, 1 k-point, spin-polarised) on 4 vCPUs (Intel Xeon), summing to 5.1 min.", "Our DFT code, HSE06 single point with band energies (16 atoms, 81 k-points, bands at 3 k-points): 98 s on 16 vCPUs (AMD EPYC).", "Our DFT code, r²SCAN single point with band energies (16 atoms, 108 k-points, bands at 4 k-points): 11 s on 4 vCPUs (AMD EPYC).", "Our DFT code, r²SCAN DFPT Γ-point phonons, permittivity and Born charges with their ground state (16 atoms, 80 k-points, further k-points of its own for the field's response): 36 s on 16 vCPUs (AMD EPYC).", "pydefect, finite-size charge corrections, 35 runs: 2 to 4 s each on 4 vCPUs, summing to 85 s.", "Its runs, timed or not, include those on the perfect crystal, and any on an element, but not those behind its hull of competing phases."]}}